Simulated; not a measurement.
{"formula": "Nb2Mn3Rh", "space_group": "P6_3/mmc", "property": "magnetic moments under pressure", "method": {"name": "r²SCAN, from cells of slightly less and more volume with the shape and atoms relaxed, at 0 K", "program": "dft", "known_error": "In our tests of r²SCAN on three strongly magnetic metals, the net moment's fall with pressure was within 12% of the measured one in two of them, but three times too small in YFe₂, and in 29 crystals whose d ln m/d ln V was 1 or more, another meta-GGA found no magnetic order in half, and typically differed by a factor of two in the rest."}, "notes": ["r²SCAN can give V, Cr or Mn moments that are too large, or that the real metal lacks, and may then make it far too soft. In one test, on ten metals in which a third or more of the atoms were of those elements and had at least 1 μB, three bulk moduli were 24 to 43% below the measured ones, and the rest within 18%.", "The remaining notes are on the crystal's structure and ground state.", "A non-collinear magnetic order, of which none was calculated, may be lower.", "r²SCAN can give a metal moments that are too large, or that the real one lacks, and can choose the wrong order.", "r²SCAN's large moments on Mn made several metals' volumes over 5% too large in our tests."], "caution": "The crystal's structure or ground state is in some doubt; see the notes after the results.", "structure": {"cell": {"a": 5.016, "c": 8.201}, "sites": [["Nb", "4f", "1/3", "2/3", 0.0649], ["Mn", "6h", 0.8287, 0.6574, 0.25], ["Rh", "2a", 0, 0, 0]], "relaxed_in": "r²SCAN", "starting_structure": "a calculated one from the Alexandria database"}, "values": {"log_moment_slope_with_log_volume": 1.38, "hydrostatic_bulk_modulus_GPa": 149}, "ground_state": {"method": "r²SCAN", "program": "dft", "energy_above_hull_meV_per_atom": 20, "magnetic_order": "antiferromagnetic"}, "notes_on_the_results": {"notes": ["With 2% less and more volume (steps of 0.02 in ln V), and the shape and atoms relaxed, in the same magnetic order, the pressure changes by +3.11 and −2.86 GPa, which is a bulk modulus of 149 GPa. Each 1% of volume changes a by 0.37% and c by 0.26%.", "The integral of the spin density's size, which is 1.82 μB per atom, changes by −2.82% when squeezed and by +2.68% when stretched, so d ln m/d ln V is 1.38.", "The remaining notes are on the crystal's structure and ground state.", "In its magnetic order, a distortion strains the crystal by up to 1.3% and shifts atoms by up to 0.09 Å, which is averaged out in the structure that is given."]}, "run_times": {"this_property": ["r²SCAN relaxation in a fixed cell, 7 runs (24 atoms, 250 k-points, spin-polarised): from 66 s (2 steps) to 5.7 min (5 steps) on 16 vCPUs, summing to 29 min."]}}